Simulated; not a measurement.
{"formula": "Cs2PdH4", "space_group": "P4_2/mnm", "property": "relaxed structure and formation energy", "method": {"name": "r²SCAN+rVV10", "program": "dft", "known_error": "On compounds with a large volume per atom in our tests, it missed measured formation enthalpies by 0.06 eV per atom and volumes by 1.7% on average."}, "notes": ["A learned potential took the relaxation's first steps, and DFT finished it. No distortion of lower symmetry was looked for, except any that an order of spins or orbitals brings, so the crystal may be unstable against one.", "The hull is built from a list of measured and predicted phases of these elements, in the same method. Most of those were relaxed by a learned potential and then loosely by DFT, which in a few left the potential's cell as it was.", "In our tests the cohesive energies of 22 transition metals missed by 0.4 eV per atom on average, and a compound carries its elements' errors in proportion.", "The formation energy leaves out zero-point energy, which matters with so much hydrogen.", "A label such as H1 counts that element's sites, in the structure's order.", "The gap in r²SCAN+rVV10 is typically 20 to 30% too narrow, by our tests."], "values": {"formation_energy_eV_per_atom": -0.35, "energy_above_hull_meV_per_atom": 0, "cohesive_energy_eV_per_atom": 2.54, "band_gap_eV": 3.13, "gap_is_direct": true, "least_direct_gap_eV": 3.13, "density_g_per_cm3": 3.79, "volume_Å3_per_atom": 23.55, "magnetic_order": "none", "dimensions_of_bonding": 3, "is_polar": false, "nearest_neighbours_Å": {"Pd–H": 1.65, "Cs–H": 3.12}, "neighbours": {"Cs": "8 H (4 at 3.12 and 4 at 3.13 Å)", "Pd": "4 H at 1.65 Å [PdH₄ square]", "H1": "1 Pd at 1.65 Å and 4 Cs at 3.12 Å", "H2": "1 Pd at 1.65 Å and 4 Cs at 3.13 Å"}, "shortest_distances_of_other_pairs_Å": {"Cs–Pd": 3.77}, "lowest_mixture_of_other_formulas": [{"formula": "Cs3PdH5", "space_group": "P4/mbm", "share_of_atoms": 0.514, "formation_energy_eV_per_atom": -0.351, "structure_is_from": "the Materials Project"}, {"formula": "Cs2PdH6", "space_group": "Fm-3m", "share_of_atoms": 0.257, "formation_energy_eV_per_atom": -0.292, "structure_is_by_analogy": true}, {"formula": "CsPdH2", "space_group": "Cmcm", "share_of_atoms": 0.229, "formation_energy_eV_per_atom": -0.315, "structure_is_from": "Alexandria"}], "energy_above_that_mixture_meV_per_atom": -23}, "structure": {"cell": {"a": 6.139, "c": 8.751}, "sites": [["Cs", "4d", 0, 0.5, 0.25], ["Pd", "2a", 0, 0, 0], ["H", "4e", 0, 0, 0.1883], ["H", "4f", 0.19, 0.19, 0]], "relaxed_in": "r²SCAN+rVV10", "before_relaxation": {"source": "a calculated one from the Materials Project", "space_group": "P4_2/mnm", "cell": {"a": 6.273, "c": 8.977}, "sites": [["Cs", "4d", 0, 0.5, 0.25], ["Pd", "2a", 0, 0, 0], ["H", "4e", 0, 0, 0.1854], ["H", "4f", 0.1875, 0.1875, 0]]}}, "notes_on_the_results": {"notes": ["The formation energy is relative to bcc Cs, fcc Pd (ferromagnetic in r²SCAN+rVV10, unlike the real metal; the moments lower it by about 10 meV per atom) and H₂ molecules.", "Another structure of this formula, one built by analogy with a form of K₂PdH₄, in space group I4/mmm, lies 4 meV per atom above the crystal, which counts as a tie, and its volume is about 2% larger.", "The relaxed crystal is itself among the listed phases, one from the Materials Project, and the Materials Project or the COD lists a sample in its space group.", "No moments survive from a start with parallel spins.", "The band gap is direct, at Γ."]}, "run_times": {"relaxation_and_ground_state": ["r²SCAN+rVV10 single point, 2 runs (14 atoms): 12 s (108 k-points) and 27 s (36 k-points, spin-polarised) on 4 vCPUs (AMD EPYC).", "r²SCAN+rVV10 relaxation (14 atoms, 36 k-points, 6 steps): 66 s on 4 vCPUs (AMD EPYC).", "r²SCAN+rVV10 single point with band energies (14 atoms, 36 k-points, bands at 42 k-points): 6 s on 16 vCPUs (AMD EPYC).", "r²SCAN+rVV10 single point with band energies (14 atoms, 36 k-points, bands at 10 k-points): 19 s on 4 vCPUs (AMD EPYC).", "Together these used 9.9 vCPU-minutes."]}}